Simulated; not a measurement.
{"material": "amorphous In₂O₃ on monolayer WSe₂", "family": "amorphous insulators on monolayer channels", "design": {"channel": "WSe2", "host": "In", "guest": null, "share": 0.2, "nitrogen": 0}, "what": "one periodic stack of amorphous In₂O₃ and monolayer WSe₂, with two interfaces", "formula": "In56W12H8O88Se24", "method": "A stack is periodic, with one perfect trigonal prismatic sheet of 12 formula units between the two faces of a film of the insulator. The film was melted and quenched alone by the learned potential PET-MAD, with every mass set to 25 u, and four hydrogens on each face, which extra anions balance (two H₂O in an oxide). Restraints kept it within 21 Å, the anions apart, and each hydrogen on an anion near its face. That potential, with D3's dispersion, laid the sheet on the film and set the stack's height. Then r²SCAN+rVV10 relaxed its atoms for up to about eight steps at Γ, and r²SCAN at one other k-point lined up the sheet and the film's middle by the potentials at their atoms. The insulator's edges are medians over 6 cells of the glass alone, which PET-MAD quenched and r²SCAN relaxed. They are from PBE0 with 1/ε∞ of exact exchange, in one snapshot of PET-MAD's zero-point and 300 K vibrations. The sheet is cut from the 2H crystal, as r²SCAN+rVV10 relaxes that. Its edges are the free sheet's in HSE06, each moved as spin–orbit coupling moves r²SCAN's. The code is our DFT code, but for the crystal, the spin–orbit shifts and the glass's ε∞, which are VASP's.", "check_against_measurements": {"summary": "This method failed its check, against 20 barriers for holes by photoemission on MoS₂ and WS₂ of one or more layers. A change of insulator was 1.31 eV off (root mean square), where 0.5 was allowed and predicting no change gives 1.28. The values were 1.0 eV off, and the worst, one each of TiO₂ and ZnO, 2.5 eV. Three changes of channel on silica were 0.95 eV off, against 0.57. Six conduction edges by internal photoemission were from 0.4 eV too low to 1.4 eV too high. These figures are from before hydrogen was tethered to the anions in the melt. The channel's gap, which the barrier for electrons subtracts, is unchecked, as are the density, the permittivity and the bonds.", "properties": {}}, "caveats": ["The barriers rest on the dipoles of the film's faces, which the potential and the assumed amount of hydrogen set, and the standard errors leave that out. The potential feels no long-range field, and nothing keeps a film unpolarised. So a stack's barriers are for the film's middle, between faces whose own can differ by 2 eV. An insulator that is grown on a sheet may meet it quite differently, and its screening of the sheet's gap isn't included.", "A stack has a gap if r²SCAN gives it over 0.3 eV at its one k-point. The others are averaged in, and the mean is unsound if they are the majority.", "By our own rule, a cell is partly crystallised if its cations' strongest Bragg peak is over half a perfect crystal's. Glassy ones have 0.15 to 0.4 of it, and some lie between.", "The hybrid's gaps of these glasses can miss those of real films by about 2 eV either way. Silica's is 9.9 eV against a measured 8.9 (Afanas'ev and Stesmans, 2000).", "The quick quench leaves defects in some films, such as molecules of water, or silicon with under four anions."], "this_stack": {"electron_barrier_ev": -1.589, "hole_barrier_ev": 2.179, "r2scan_gap_at_one_k_point_ev": 0.885}, "mean_of_all_stacks": {"electron_barrier_ev": -1.745, "hole_barrier_ev": 2.335, "percent_with_a_gap": 100.0}, "partly_crystallised": false, "strongest_bragg_peak_of_the_cations": 0.303, "closest_pair_across_without_hydrogen": {"atoms": "Se–O", "angstrom": 2.76}, "hydrogens_on_no_anion": 0, "oxygens_with_two_or_more_hydrogens": 0, "quench_ps": 15.6, "structure_from_learned_potential": {"lattice_angstrom": [[11.424, 0.0, 0.0], [-5.712, 9.894, 0.0], [0.0, 0.0, 26.028]], "sites_fractional": [["W", 0.1757, 0.6678, 0.0693], ["Se", 0.8443, 0.3344, 0.0034], ["Se", 0.8429, 0.3327, 0.132], ["W", 0.3431, 0.0002, 0.0677], ["Se", 0.0108, 0.6666, 0.005], ["Se", 0.0081, 0.6657, 0.1333], ["W", 0.1767, 0.1659, 0.0678], ["Se", 0.8424, 0.8319, 0.006], ["Se", 0.8429, 0.8326, 0.133], ["W", 0.3435, 0.5001, 0.0684], ["Se", 0.0079, 0.1646, 0.0054], ["Se", 0.0112, 0.168, 0.1322], ["W", 0.5097, 0.8329, 0.0688], ["Se", 0.1776, 0.503, 0.0056], ["Se", 0.1747, 0.4998, 0.1318], ["W", 0.5112, 0.3331, 0.0669], ["Se", 0.1756, 0.9985, 0.004], ["Se", 0.177, 0.0005, 0.1319], ["W", 0.6754, 0.6654, 0.069], ["Se", 0.3427, 0.3335, 0.0038], ["Se", 0.3446, 0.3313, 0.1308], ["W", 0.8423, 0.9993, 0.0693], ["Se", 0.5098, 0.6664, 0.0047], ["Se", 0.509, 0.6663, 0.1328], ["W", 0.6777, 0.1671, 0.0672], ["Se", 0.3427, 0.8321, 0.0047], ["Se", 0.3431, 0.8352, 0.132], ["W", 0.843, 0.4997, 0.0683], ["Se", 0.5098, 0.1654, 0.0031], ["Se", 0.512, 0.1676, 0.1306], ["W", 0.0101, 0.8324, 0.0689], ["Se", 0.6777, 0.5018, 0.0039], ["Se", 0.6755, 0.4981, 0.1323], ["W", 0.0091, 0.3337, 0.0679], ["Se", 0.6763, 0.9981, 0.0044], ["Se", 0.6759, 0.0009, 0.1324], ["In", 0.6966, 0.454, 0.7393], ["O", 0.3601, 0.8294, 0.6415], ["In", 0.6415, 0.6932, 0.4376], ["O", 0.18, 0.0646, 0.2973], ["In", 0.7256, 0.0413, 0.6399], ["O", 0.1447, 0.79, 0.265], ["In", 0.0799, 0.7729, 0.5374], ["O", 0.8591, 0.665, 0.2759], ["In", 0.6327, 0.2989, 0.6227], ["O", 0.1148, 0.8661, 0.7997], ["O", 0.445, 0.3932, 0.8359], ["O", 0.9488, 0.2179, 0.3639], ["O", 0.5867, 0.464, 0.5934], ["In", 0.7938, 0.4962, 0.8711], ["O", 0.2594, 0.4901, 0.8165], ["In", 0.3144, 0.5189, 0.4002], ["O", 0.5257, 0.2987, 0.7025], ["O", 0.5344, 0.7569, 0.8785], ["O", 0.7484, 0.1455, 0.4262], ["In", 0.3218, 0.2267, 0.6904], ["In", 0.9907, 0.1248, 0.7402], ["In", 0.6959, 0.5711, 0.3239], ["O", 0.9119, 0.409, 0.8611], ["O", 0.5549, 0.3982, 0.2786], ["In", 0.4437, 0.8032, 0.7118], ["In", 0.4317, 0.8549, 0.4168], ["In", 0.9599, 0.4521, 0.5532], ["O", 0.1184, 0.3491, 0.9165], ["O", 0.6731, 0.6028, 0.6974], ["O", 0.1896, 0.1444, 0.7532], ["O", 0.3745, 0.1109, 0.2301], ["O", 0.3068, 0.6826, 0.3563], ["O", 0.3524, 0.3854, 0.6431], ["In", 0.3978, 0.0702, 0.4934], ["In", 0.1132, 0.6619, 0.331], ["O", 0.4381, 0.6453, 0.5828], ["O", 0.9984, 0.4551, 0.7539], ["In", 0.6389, 0.2177, 0.3912], ["O", 0.8861, 0.4158, 0.4784], ["O", 0.4478, 0.1733, 0.5859], ["O", 0.1504, 0.6321, 0.5463], ["In", 0.3409, 0.9129, 0.2484], ["In", 0.5728, 0.1571, 0.8579], ["O", 0.496, 0.5169, 0.3982], ["In", 0.4625, 0.5919, 0.8324], ["O", 0.6982, 0.4243, 0.383], ["O", 0.8029, 0.4398, 0.6716], ["In", 0.3084, 0.865, 0.8184], ["In", 0.1162, 0.9185, 0.7203], ["O", 0.5892, 0.8882, 0.3656], ["O", 0.9855, 0.7116, 0.7153], ["O", 0.0652, 0.4403, 0.6211], ["O", 0.8414, 0.9156, 0.7926], ["O", 0.3508, 0.6009, 0.6849], ["In", 0.7307, 0.6243, 0.5475], ["In", 0.714, 0.1586, 0.5079], ["O", 0.9858, 0.4879, 0.3767], ["O", 0.9292, 0.1131, 0.6232], ["O", 0.6905, 0.9892, 0.5607], ["O", 0.5047, 0.9452, 0.773], ["O", 0.2537, 0.3679, 0.3404], ["In", 0.7914, 0.0185, 0.3763], ["In", 0.1215, 0.493, 0.8708], ["O", 0.0836, 0.8207, 0.3629], ["O", 0.5509, 0.6329, 0.2981], ["O", 0.9945, 0.5181, 0.2691], ["In", 0.2663, 0.0248, 0.3672], ["O", 0.8082, 0.7639, 0.6112], ["O", 0.6079, 0.3393, 0.8888], ["O", 0.9313, 0.1849, 0.4972], ["In", 0.9132, 0.3369, 0.3086], ["O", 0.6337, 0.8505, 0.6763], ["O", 0.6741, 0.2773, 0.7824], ["O", 0.2688, 0.4166, 0.2271], ["O", 0.8159, 0.5796, 0.7984], ["In", 0.4877, 0.7699, 0.3037], ["O", 0.1413, 0.6802, 0.856], ["O", 0.1231, 0.0761, 0.8711], ["O", 0.6802, 0.7629, 0.516], ["O", 0.8501, 0.9547, 0.892], ["O", 0.1864, 0.1239, 0.6315], ["In", 0.0901, 0.1715, 0.3295], ["In", 0.1406, 0.1958, 0.4835], ["O", 0.4507, 0.2147, 0.3742], ["In", 0.9276, 0.3505, 0.682], ["O", 0.2717, 0.9285, 0.5429], ["O", 0.0018, 0.2193, 0.8112], ["In", 0.8506, 0.2674, 0.7981], ["O", 0.4144, 0.0013, 0.3207], ["O", 0.6714, 0.5318, 0.4768], ["In", 0.3857, 0.3143, 0.5675], ["In", 0.3975, 0.436, 0.285], ["In", 0.0304, 0.644, 0.7821], ["O", 0.7764, 0.2782, 0.5771], ["O", 0.3157, 0.9427, 0.4291], ["In", 0.2603, 0.6345, 0.6109], ["O", 0.7931, 0.6919, 0.3891], ["O", 0.8284, 0.1642, 0.7212], ["In", 0.5179, 0.801, 0.5304], ["O", 0.1276, 0.0816, 0.4124], ["In", 0.5135, 0.3644, 0.4357], ["O", 0.0868, 0.8405, 0.6213], ["O", 0.4488, 0.6981, 0.4531], ["In", 0.8523, 0.5528, 0.4331], ["O", 0.431, 0.9514, 0.8853], ["O", 0.9189, 0.9632, 0.3341], ["In", 0.8394, 0.975, 0.5157], ["In", 0.9709, 0.3277, 0.4328], ["O", 0.3187, 0.0284, 0.6991], ["O", 0.0259, 0.9965, 0.5303], ["O", 0.5866, 0.2295, 0.4712], ["In", 0.5225, 0.119, 0.7346], ["In", 0.6581, 0.9056, 0.8261], ["In", 0.0016, 0.164, 0.8867], ["In", 0.9695, 0.876, 0.4137], ["In", 0.748, 0.798, 0.7253], ["O", 0.9657, 0.7397, 0.4716], ["O", 0.9517, 0.9456, 0.6994], ["In", 0.2064, 0.5047, 0.7423], ["O", 0.7221, 0.1037, 0.8499], ["In", 0.2845, 0.1888, 0.8241], ["O", 0.4542, 0.8258, 0.2353], ["O", 0.9264, 0.7099, 0.8914], ["In", 0.1282, 0.2837, 0.6211], ["In", 0.5173, 0.2069, 0.2928], ["In", 0.9907, 0.9634, 0.6129], ["O", 0.2128, 0.3205, 0.5496], ["O", 0.7027, 0.2202, 0.3134], ["O", 0.5197, 0.9604, 0.4895], ["O", 0.011, 0.2494, 0.2661], ["O", 0.8093, 0.9116, 0.4377], ["O", 0.3538, 0.2388, 0.4882], ["In", 0.8944, 0.6562, 0.6458], ["In", 0.9665, 0.8829, 0.8446], ["In", 0.519, 0.5844, 0.6447], ["O", 0.2476, 0.7169, 0.7571], ["O", 0.3985, 0.0962, 0.8113], ["O", 0.5648, 0.7293, 0.7724], ["O", 0.107, 0.3169, 0.702], ["In", 0.0065, 0.8579, 0.2916], ["O", 0.6008, 0.1165, 0.6616], ["O", 0.1682, 0.3771, 0.4457], ["O", 0.8941, 0.5938, 0.5696], ["In", 0.3125, 0.977, 0.6195], ["H", 0.936, 0.5584, 0.2636], ["H", 0.2935, 0.101, 0.2491], ["H", 0.0876, 0.3154, 0.2461], ["H", 0.3142, 0.4892, 0.2022], ["H", 0.5113, 0.3797, 0.8577], ["H", 0.8207, 0.916, 0.9259], ["H", 0.0134, 0.7107, 0.8882], ["H", 0.465, 0.8928, 0.8969]]}, "structure_after_r2scan": {"lattice_angstrom": [[11.424, 0.0, 0.0], [-5.712, 9.894, 0.0], [0.0, 0.0, 26.028]], "sites_fractional": [["W", 0.1535, 0.664, 0.0687], ["Se", 0.8226, 0.332, 0.0021], ["Se", 0.8201, 0.3288, 0.131], ["W", 0.3213, 0.9979, 0.0663], ["Se", 0.9889, 0.663, 0.0043], ["Se", 0.9858, 0.6624, 0.1328], ["W", 0.1554, 0.1629, 0.0667], ["Se", 0.8202, 0.8276, 0.0048], ["Se", 0.8204, 0.8293, 0.1321], ["W", 0.3204, 0.4964, 0.0674], ["Se", 0.9862, 0.1624, 0.0042], ["Se", 0.9885, 0.1639, 0.131], ["W", 0.4884, 0.8296, 0.0674], ["Se", 0.1549, 0.5004, 0.0041], ["Se", 0.1536, 0.4963, 0.1319], ["W", 0.4883, 0.3301, 0.0657], ["Se", 0.1532, 0.9952, 0.0025], ["Se", 0.1557, 0.9975, 0.1314], ["W", 0.6525, 0.662, 0.0678], ["Se", 0.3204, 0.3306, 0.0023], ["Se", 0.3223, 0.3292, 0.1308], ["W", 0.8196, 0.9955, 0.0676], ["Se", 0.4869, 0.6624, 0.0031], ["Se", 0.4865, 0.6628, 0.132], ["W", 0.6557, 0.1633, 0.0654], ["Se", 0.32, 0.8283, 0.0036], ["Se", 0.3223, 0.8333, 0.131], ["W", 0.8205, 0.4965, 0.0674], ["Se", 0.4877, 0.1631, 0.0014], ["Se", 0.4912, 0.165, 0.1291], ["W", 0.9885, 0.8297, 0.0679], ["Se", 0.6555, 0.4985, 0.0027], ["Se", 0.6526, 0.4948, 0.1315], ["W", 0.9881, 0.3316, 0.067], ["Se", 0.6539, 0.9941, 0.0023], ["Se", 0.654, 0.9976, 0.1313], ["In", 0.7021, 0.4533, 0.7397], ["O", 0.3654, 0.8279, 0.6427], ["In", 0.6475, 0.6909, 0.4385], ["O", 0.1822, 0.0627, 0.298], ["In", 0.7313, 0.042, 0.6394], ["O", 0.1409, 0.7891, 0.2665], ["In", 0.0869, 0.7713, 0.5389], ["O", 0.8574, 0.6609, 0.2789], ["In", 0.6388, 0.2992, 0.6231], ["O", 0.1199, 0.8653, 0.8003], ["O", 0.4541, 0.3936, 0.8339], ["O", 0.9542, 0.2206, 0.3625], ["O", 0.5936, 0.4648, 0.5932], ["In", 0.7997, 0.4976, 0.8715], ["O", 0.2674, 0.4924, 0.8173], ["In", 0.3226, 0.5173, 0.3981], ["O", 0.5311, 0.299, 0.7031], ["O", 0.5436, 0.7569, 0.8784], ["O", 0.7558, 0.148, 0.4255], ["In", 0.327, 0.2267, 0.6907], ["In", 0.9957, 0.1225, 0.7412], ["In", 0.6925, 0.5671, 0.3262], ["O", 0.9216, 0.415, 0.8601], ["O", 0.5511, 0.398, 0.2784], ["In", 0.4506, 0.8021, 0.7128], ["In", 0.4347, 0.8518, 0.4173], ["In", 0.9657, 0.4502, 0.5539], ["O", 0.125, 0.35, 0.9172], ["O", 0.6836, 0.6046, 0.6966], ["O", 0.1949, 0.1422, 0.7536], ["O", 0.3694, 0.1071, 0.229], ["O", 0.3098, 0.6832, 0.3581], ["O", 0.3593, 0.3859, 0.643], ["In", 0.4032, 0.0687, 0.4934], ["In", 0.1156, 0.662, 0.3315], ["O", 0.4445, 0.6459, 0.5829], ["O", 0.0053, 0.4549, 0.7541], ["In", 0.6414, 0.2129, 0.3892], ["O", 0.891, 0.4133, 0.4795], ["O", 0.4544, 0.1738, 0.5861], ["O", 0.1569, 0.63, 0.5467], ["In", 0.3349, 0.9086, 0.2461], ["In", 0.5788, 0.158, 0.8591], ["O", 0.5038, 0.5144, 0.3984], ["In", 0.4708, 0.5917, 0.8323], ["O", 0.7014, 0.4209, 0.3833], ["O", 0.8083, 0.4385, 0.6722], ["In", 0.3156, 0.8656, 0.8193], ["In", 0.1238, 0.9178, 0.7212], ["O", 0.5934, 0.8976, 0.365], ["O", 0.9977, 0.7102, 0.7151], ["O", 0.0712, 0.4401, 0.6219], ["O", 0.8496, 0.9198, 0.7915], ["O", 0.357, 0.5999, 0.6852], ["In", 0.7407, 0.6242, 0.547], ["In", 0.721, 0.1607, 0.5069], ["O", 0.9878, 0.4905, 0.3782], ["O", 0.935, 0.112, 0.6226], ["O", 0.696, 0.9899, 0.5603], ["O", 0.5129, 0.9458, 0.7736], ["O", 0.262, 0.371, 0.337], ["In", 0.7976, 0.0191, 0.3766], ["In", 0.1312, 0.4972, 0.8727], ["O", 0.0869, 0.8207, 0.3647], ["O", 0.5548, 0.6387, 0.3019], ["O", 0.9986, 0.5176, 0.2698], ["In", 0.2696, 0.0225, 0.3665], ["O", 0.8167, 0.7648, 0.6105], ["O", 0.6148, 0.3402, 0.8902], ["O", 0.9384, 0.185, 0.4964], ["In", 0.9141, 0.3348, 0.3072], ["O", 0.64, 0.8501, 0.6757], ["O", 0.681, 0.278, 0.7827], ["O", 0.2846, 0.4675, 0.2244], ["O", 0.8213, 0.5803, 0.7983], ["In", 0.4898, 0.7757, 0.3045], ["O", 0.1503, 0.6831, 0.857], ["O", 0.1291, 0.0773, 0.8713], ["O", 0.6872, 0.7624, 0.5166], ["O", 0.8549, 0.9551, 0.8909], ["O", 0.1938, 0.1254, 0.6307], ["In", 0.0964, 0.1747, 0.3281], ["In", 0.1466, 0.1971, 0.4832], ["O", 0.4541, 0.211, 0.3736], ["In", 0.9334, 0.3498, 0.6829], ["O", 0.2802, 0.9262, 0.5434], ["O", 0.0085, 0.2199, 0.8115], ["In", 0.8578, 0.2686, 0.799], ["O", 0.416, 0.9982, 0.3178], ["O", 0.677, 0.5289, 0.4773], ["In", 0.3918, 0.3144, 0.5674], ["In", 0.402, 0.4485, 0.2789], ["In", 0.0366, 0.6431, 0.7836], ["O", 0.7814, 0.2762, 0.5774], ["O", 0.3211, 0.9427, 0.4288], ["In", 0.2666, 0.6337, 0.6117], ["O", 0.8003, 0.6918, 0.3906], ["O", 0.8336, 0.1629, 0.7214], ["In", 0.5249, 0.8006, 0.5301], ["O", 0.1313, 0.0809, 0.4132], ["In", 0.5197, 0.3614, 0.4358], ["O", 0.0946, 0.8404, 0.6212], ["O", 0.4568, 0.6967, 0.4526], ["In", 0.8586, 0.5506, 0.4324], ["O", 0.4376, 0.9531, 0.8863], ["O", 0.9223, 0.9675, 0.3328], ["In", 0.8456, 0.9755, 0.516], ["In", 0.9775, 0.3297, 0.4319], ["O", 0.3256, 0.0291, 0.6992], ["O", 0.0324, 0.9963, 0.5303], ["O", 0.5911, 0.2271, 0.4705], ["In", 0.5284, 0.1191, 0.7353], ["In", 0.6657, 0.908, 0.8268], ["In", 0.0074, 0.1647, 0.8873], ["In", 0.9755, 0.8751, 0.4167], ["In", 0.7542, 0.7992, 0.7251], ["O", 0.9687, 0.736, 0.4742], ["O", 0.9592, 0.9441, 0.6989], ["In", 0.2127, 0.5033, 0.743], ["O", 0.7292, 0.106, 0.8507], ["In", 0.291, 0.1887, 0.8245], ["O", 0.4245, 0.7952, 0.2356], ["O", 0.9291, 0.7106, 0.8915], ["In", 0.1344, 0.2837, 0.6214], ["In", 0.5141, 0.2059, 0.2913], ["In", 0.9986, 0.9634, 0.6129], ["O", 0.2186, 0.3215, 0.5495], ["O", 0.7033, 0.2217, 0.3107], ["O", 0.5249, 0.959, 0.4891], ["O", 0.0228, 0.2583, 0.2647], ["O", 0.8141, 0.9116, 0.438], ["O", 0.3589, 0.2377, 0.4886], ["In", 0.8988, 0.6561, 0.6472], ["In", 0.973, 0.8846, 0.8449], ["In", 0.5262, 0.5849, 0.6443], ["O", 0.2554, 0.7172, 0.7578], ["O", 0.4047, 0.0955, 0.8115], ["O", 0.5718, 0.7298, 0.7722], ["O", 0.1134, 0.3146, 0.7025], ["In", 0.0037, 0.8549, 0.294], ["O", 0.6057, 0.1159, 0.6618], ["O", 0.175, 0.3767, 0.4439], ["O", 0.901, 0.5915, 0.5715], ["In", 0.3212, 0.9772, 0.6199], ["H", 0.9398, 0.5573, 0.2639], ["H", 0.2889, 0.0968, 0.2488], ["H", 0.0993, 0.3316, 0.2465], ["H", 0.3062, 0.5614, 0.2242], ["H", 0.5188, 0.3806, 0.8568], ["H", 0.8224, 0.9147, 0.9245], ["H", 0.0172, 0.7135, 0.8909], ["H", 0.4717, 0.8958, 0.8993]]}, "definitions": "The barrier for holes is the channel's valence edge less the insulator's, and that for electrons is the insulator's conduction edge less the channel's. By our own rule, the glass's valence edge passes over one filled level for every 20 anions, which in oxides usually puts it 0.2 to 0.7 eV under the highest, and with nitrogen can put it further. Its conduction edge passes over up to as many empty levels that are spread over fewer than ten atoms.", "run_times": ["r²SCAN and HSE06 on the channel in our DFT code, 2 runs (3 to 12 atoms): 24 to 45 s each on 16 vCPUs (AMD EPYC, Intel Xeon).", "melt, quench and vibrations of the glass with PET-MAD, 6 runs (115 atoms): 1,498 to 3,510 s each on 4 vCPUs (AMD EPYC, Intel Xeon).", "r²SCAN relaxation of the glass in our DFT code, 6 runs (115 atoms): 99 to 531 s each on 16 vCPUs (AMD EPYC, Intel Xeon).", "levels of the glass in our DFT code, once with HSE06 and twice with dielectric-dependent PBE0, 6 runs (115 atoms): 359 to 813 s each on 16 vCPUs (AMD EPYC, Intel Xeon).", "melt and quench of the film with PET-MAD, 16 runs (152 atoms): 2,346 to 2,869 s each on 4 vCPUs (AMD EPYC).", "relaxation of the sheet on the film with PET-MAD and D3, 16 runs (188 atoms): 472 to 1,259 s each on 4 vCPUs (AMD EPYC).", "r²SCAN+rVV10 relaxation of the stack in our DFT code, 16 runs (188 atoms): 84 to 374 s each on 16 vCPUs (AMD EPYC, Intel Xeon)."]}